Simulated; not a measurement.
{"material": "Au(001) on Nb₂C(01−12) (anti-CdI₂ structure)", "family": "metal films on conducting carbides and nitrides", "design": {"metal": "Au(001)", "substrate": "Nb2C(01-12)"}, "interface": "Au(001) on Nb₂C(01−12) (anti-CdI₂ structure)", "metal_structure": "fcc", "model": "A clean film on a clean face, at 0 K. It is strained to a common cell with at least six of its atoms to a layer, and never to a smaller one or a multiple of that, even where the two lattices match, so it usually meets the face at many different sites. The work of adhesion is the work to part them, or twice the metal's surface energy if that is less. The contact angle follows from it by the Young–Dupré equation.", "method": "r²SCAN+rVV10 with PAW at 450 eV, in the DFT code. The learned potential PET-MAD searched for the face's reconstruction and the film's placing, and DFT relaxed the lowest that it found, with the ceramic's lower half held and the film's outer layers rigid. There is no dipole correction. Each material's crystal and surface energy, and an insulator's band edges, were calculated once beforehand, and aren't among this design's timed runs.", "check_against_measurements": {"summary": "The work of adhesion was compared with published wetting, mostly read at second hand (Samsonov 1980, Xiao 1996, Nicholas 1998, Frage 2002, and others). Nearly all is of liquid drops, whose works were divided by 0.78, the median ratio of the liquids' measured tensions to the calculated surface energies. Only six pairs on these crystals were scored, too few for a verdict. Changes between Ag, Cu, Co and Ni on TiN were 0.89 J/m² off, against 1.68 for predicting none. The one change of substrate was 2.7 J/m² off, against a single doubtful angle for Co on ZrN, so the least change is supported only for a change of metal. On TiN and TiC, Ag, Cu, Co and Sn came out 0.5 to 1.2 J/m² too high. Pairs that reacted in the laboratory or were disputed were left out, though some are allowed here, such as Co on TiC. The angle was not scored, and the height is unchecked. Those six are all on the rock salt structure. Two that were found later, Cu on Mo₂C and Ag on Ti₂SnC, were missed by 0.1 and 0.2 J/m². The second was calculated to wet fully, so its value is just twice silver's surface energy. The other structures are unchecked, as are films of Sb, Bi and compounds.", "properties": {"work of adhesion": {"bar": "missed, with an error in a change of 1.30 J/m² where at most 0.45 was allowed, on 4 independent changes where 8 were needed", "least_change_taken_as_resolved": "1.5 J/m²"}}}, "caution": "Some of these results are doubtful; see the notes after them.", "work_of_adhesion_J_per_m2": 2.79, "work_to_part_J_per_m2": 3.42, "work_to_part_before_sides_relax_J_per_m2": 4.26, "work_to_part_by_PET_MAD_J_per_m2": 2.78, "given_back_as_sides_relax_J_per_m2": {"film": 0.69, "ceramic": 0.15}, "contact_angle_degrees": 0, "metal_surface_energy_J_per_m2": 1.39, "ceramic_surface_energy_mean_of_both_faces_J_per_m2": 2.98, "first_layer_above_highest_ceramic_atom_angstrom": 1.77, "first_layer_to_nearest_ceramic_atom": {"Au–Nb": {"least_angstrom": 2.72, "mean_angstrom": 2.81, "film_atoms": 14, "film_atoms_near_the_least": 14, "near_means_within_angstrom": 0.35}, "Au–C": {"least_angstrom": 2.35, "mean_angstrom": 3.21, "film_atoms": 14, "film_atoms_near_the_least": 3, "near_means_within_angstrom": 0.35}}, "in_the_top_angstrom_of_a_cell_of_the_bare_face": "2 Nb and 1 C", "area_angstrom2": 114.9, "film_principal_strains": [0.0032, -0.0264], "angle_as_laid_between_film_shortest_in_plane_bond_and_face_shortest_repeat_degrees": 21.4, "k_mesh": [3, 2, 1], "crystals": ["Nb₂C is indexed in P-3m1, with a = 3.127 Å, c = 4.972 Å, as DFT relaxed it. It started from the Materials Project's entry mp-2318, which PET-MAD relaxed first."], "structure_relaxed_by_PET_MAD": {"cell_angstrom": [[3.127, 7.352, 0.0], [-12.508, 7.352, 0.0], [0.0, 0.0, 27.345]], "elements": ["Nb", "Nb", "Nb", "Nb", "Nb", "C", "C", "C", "C", "C", "Nb", "Nb", "Nb", "Nb", "Nb", "Nb", "Nb", "Nb", "Nb", "Nb", "C", "C", "C", "C", "C", "Nb", "Nb", "Nb", "Nb", "Nb", "Nb", "Nb", "Nb", "Nb", "Nb", "C", "C", "C", "C", "C", "Nb", "Nb", "Nb", "Nb", "Nb", "Nb", "Nb", "Nb", "Nb", "Nb", "C", "C", "C", "C", "C", "Nb", "Nb", "Nb", "Nb", "Nb", "Nb", "Nb", "Nb", "Nb", "Nb", "C", "C", "C", "C", "C", "Nb", "Nb", "Nb", "Nb", "Nb", "Au", "Au", "Au", "Au", "Au", "Au", "Au", "Au", "Au", "Au", "Au", "Au", "Au", "Au", "Au", "Au", "Au", "Au", "Au", "Au", "Au", "Au", "Au", "Au", "Au", "Au", "Au", "Au", "Au", "Au", "Au", "Au", "Au", "Au", "Au", "Au", "Au", "Au", "Au", "Au", "Au", "Au", "Au", "Au", "Au", "Au", "Au", "Au", "Au", "Au", "Au", "Au", "Au", "Au", "Au", "Au"], "positions_angstrom": [[-7.816, 12.781, 5.5], [-7.816, 5.429, 5.5], [-4.689, 5.429, 5.5], [1.565, 5.429, 5.5], [-1.562, 5.429, 5.5], [-9.379, 11.296, 5.636], [-6.252, 11.296, 5.636], [-6.252, 3.944, 5.636], [0.002, 3.944, 5.636], [-3.125, 3.944, 5.636], [-7.815, 9.859, 6.082], [-4.688, 9.859, 6.082], [-1.561, 9.859, 6.082], [-10.942, 9.859, 6.082], [-1.561, 2.507, 6.082], [-9.38, 7.494, 7.195], [-6.253, 7.494, 7.195], [-3.126, 7.494, 7.195], [0.0, 0.142, 7.195], [0.0, 7.494, 7.195], [-7.817, 13.334, 7.532], [-7.817, 5.982, 7.532], [-4.69, 5.982, 7.532], [1.564, 5.982, 7.532], [-1.563, 5.982, 7.532], [-9.38, 11.84, 7.851], [-6.254, 11.84, 7.851], [-6.254, 4.488, 7.851], [0.0, 4.488, 7.851], [-3.127, 4.488, 7.851], [-7.817, 9.488, 9.018], [-4.69, 9.488, 9.018], [-1.563, 9.488, 9.018], [-10.944, 9.488, 9.018], [-1.563, 2.136, 9.018], [-9.381, 7.98, 9.327], [-6.254, 7.98, 9.327], [-3.127, 7.98, 9.327], [-0.0, 0.628, 9.327], [-0.0, 7.98, 9.327], [-10.94, 6.481, 9.651], [-7.817, 6.478, 9.659], [-4.69, 6.476, 9.66], [1.567, 6.478, 9.66], [-1.563, 6.476, 9.657], [-9.382, 11.481, 10.821], [-6.254, 11.474, 10.822], [-6.252, 4.122, 10.819], [-0.006, 4.136, 10.839], [-3.131, 4.123, 10.836], [-7.818, 9.992, 11.196], [-4.689, 9.982, 11.17], [-1.566, 9.975, 11.164], [-10.944, 9.992, 11.17], [-1.566, 2.639, 11.194], [-9.377, 8.482, 11.453], [-6.253, 8.479, 11.429], [-3.134, 8.458, 11.449], [-0.001, 1.133, 11.429], [0.001, 8.468, 11.452], [-7.812, 13.464, 12.704], [-7.815, 6.104, 12.767], [-4.688, 6.07, 12.755], [1.568, 6.128, 12.799], [-1.578, 6.105, 12.781], [-9.382, 12.021, 12.952], [-6.243, 12.007, 12.965], [-6.258, 4.64, 12.959], [0.006, 4.669, 12.981], [-3.136, 4.612, 13.026], [-7.805, 10.584, 13.315], [-4.697, 10.539, 13.272], [-4.722, 3.149, 13.252], [-10.951, 10.557, 13.262], [-1.546, 3.198, 13.3], [-4.382, 13.455, 15.608], [-6.155, 15.537, 14.309], [-0.492, 11.98, 15.478], [-3.021, 15.369, 14.162], [-2.956, 17.583, 15.682], [-7.235, 12.974, 15.435], [3.327, 8.085, 14.192], [3.136, 10.417, 15.651], [2.028, 13.25, 15.552], [0.066, 15.422, 14.286], [-3.1, 10.646, 15.618], [6.172, 10.975, 15.593], [4.835, 13.767, 15.63], [-0.01, 8.27, 14.314], [-5.074, 11.757, 17.741], [-6.223, 14.414, 17.608], [-1.296, 10.114, 17.63], [-2.376, 12.793, 17.542], [-3.557, 15.384, 17.519], [-4.696, 17.985, 17.777], [3.604, 5.925, 17.639], [2.403, 8.502, 17.587], [1.298, 11.189, 17.632], [0.213, 13.882, 17.589], [-0.937, 16.373, 17.624], [5.063, 9.508, 17.632], [4.001, 12.186, 17.725], [2.895, 14.934, 17.588], [-4.339, 13.544, 19.795], [-5.456, 16.17, 19.795], [-0.542, 11.969, 19.795], [-1.659, 14.594, 19.795], [-2.776, 17.22, 19.795], [-7.019, 12.494, 19.795], [4.372, 7.768, 19.795], [3.255, 10.393, 19.795], [2.138, 13.019, 19.795], [1.021, 15.645, 19.795], [-3.222, 10.919, 19.795], [5.935, 11.444, 19.795], [4.818, 14.069, 19.795], [0.575, 9.343, 19.795], [-5.121, 11.706, 21.845], [-6.238, 14.332, 21.845], [-1.324, 10.131, 21.845], [-2.441, 12.756, 21.845], [-3.557, 15.382, 21.845], [-4.674, 18.008, 21.845], [3.59, 5.93, 21.845], [2.473, 8.555, 21.845], [1.356, 11.181, 21.845], [0.24, 13.807, 21.845], [-0.877, 16.432, 21.845], [5.153, 9.606, 21.845], [4.037, 12.231, 21.845], [2.92, 14.857, 21.845]]}, "structure_relaxed_by_DFT": {"cell_angstrom": [[3.127, 7.352, 0.0], [-12.508, 7.352, 0.0], [0.0, 0.0, 27.345]], "elements": ["Nb", "Nb", "Nb", "Nb", "Nb", "C", "C", "C", "C", "C", "Nb", "Nb", "Nb", "Nb", "Nb", "Nb", "Nb", "Nb", "Nb", "Nb", "C", "C", "C", "C", "C", "Nb", "Nb", "Nb", "Nb", "Nb", "Nb", "Nb", "Nb", "Nb", "Nb", "C", "C", "C", "C", "C", "Nb", "Nb", "Nb", "Nb", "Nb", "Nb", "Nb", "Nb", "Nb", "Nb", "C", "C", "C", "C", "C", "Nb", "Nb", "Nb", "Nb", "Nb", "Nb", "Nb", "Nb", "Nb", "Nb", "C", "C", "C", "C", "C", "Nb", "Nb", "Nb", "Nb", "Nb", "Au", "Au", "Au", "Au", "Au", "Au", "Au", "Au", "Au", "Au", "Au", "Au", "Au", "Au", "Au", "Au", "Au", "Au", "Au", "Au", "Au", "Au", "Au", "Au", "Au", "Au", "Au", "Au", "Au", "Au", "Au", "Au", "Au", "Au", "Au", "Au", "Au", "Au", "Au", "Au", "Au", "Au", "Au", "Au", "Au", "Au", "Au", "Au", "Au", "Au", "Au", "Au", "Au", "Au", "Au", "Au"], "positions_angstrom": [[-7.816, 12.781, 5.5], [-7.816, 5.429, 5.5], [-4.689, 5.429, 5.5], [1.565, 5.429, 5.5], [-1.562, 5.429, 5.5], [-9.379, 11.296, 5.636], [-6.252, 11.296, 5.636], [-6.252, 3.944, 5.636], [0.002, 3.944, 5.636], [-3.125, 3.944, 5.636], [-7.815, 9.859, 6.082], [-4.688, 9.859, 6.082], [-1.561, 9.859, 6.082], [-10.942, 9.859, 6.082], [-1.561, 2.507, 6.082], [-9.38, 7.494, 7.195], [-6.253, 7.494, 7.195], [-3.126, 7.494, 7.195], [0.0, 0.142, 7.195], [0.0, 7.494, 7.195], [-7.817, 13.334, 7.532], [-7.817, 5.982, 7.532], [-4.69, 5.982, 7.532], [1.564, 5.982, 7.532], [-1.563, 5.982, 7.532], [-9.38, 11.84, 7.851], [-6.254, 11.84, 7.851], [-6.254, 4.488, 7.851], [0.0, 4.488, 7.851], [-3.127, 4.488, 7.851], [-7.817, 9.488, 9.018], [-4.69, 9.488, 9.018], [-1.563, 9.488, 9.018], [-10.944, 9.488, 9.018], [-1.563, 2.136, 9.018], [-9.381, 7.98, 9.327], [-6.254, 7.98, 9.327], [-3.127, 7.98, 9.327], [0.0, 0.628, 9.327], [0.0, 7.98, 9.327], [-10.944, 6.474, 9.642], [-7.822, 6.473, 9.64], [-4.69, 6.469, 9.646], [1.562, 6.473, 9.64], [-1.566, 6.473, 9.643], [-9.392, 11.5, 10.815], [-6.268, 11.492, 10.807], [-6.272, 4.146, 10.799], [-0.017, 4.159, 10.813], [-3.134, 4.137, 10.836], [-7.829, 10.006, 11.155], [-4.703, 9.998, 11.127], [-1.579, 9.996, 11.126], [-10.954, 10.014, 11.127], [-1.57, 2.655, 11.16], [-9.391, 8.496, 11.448], [-6.266, 8.491, 11.412], [-3.144, 8.479, 11.448], [-0.014, 1.151, 11.416], [-0.006, 8.485, 11.445], [-7.851, 13.487, 12.698], [-7.852, 6.129, 12.742], [-4.72, 6.103, 12.739], [1.538, 6.162, 12.777], [-1.604, 6.141, 12.746], [-9.4, 12.031, 12.95], [-6.268, 12.02, 12.956], [-6.28, 4.658, 12.912], [-0.008, 4.689, 12.935], [-3.159, 4.641, 13.035], [-7.806, 10.554, 13.262], [-4.702, 10.536, 13.222], [-4.732, 3.151, 13.211], [-10.967, 10.559, 13.212], [-1.56, 3.2, 13.269], [-4.204, 13.411, 15.545], [-6.244, 15.545, 14.3], [-0.34, 11.92, 15.361], [-3.097, 15.388, 14.097], [-2.868, 17.514, 15.642], [-6.962, 12.861, 15.303], [3.285, 8.138, 14.13], [3.196, 10.42, 15.594], [2.194, 13.141, 15.44], [-0.022, 15.44, 14.294], [-3.078, 10.724, 15.533], [6.198, 11.233, 15.48], [4.892, 13.841, 15.582], [-0.066, 8.262, 14.276], [-5.005, 11.746, 17.612], [-6.113, 14.436, 17.418], [-1.212, 10.089, 17.437], [-2.225, 12.781, 17.418], [-3.455, 15.361, 17.434], [-4.663, 17.976, 17.6], [3.773, 5.966, 17.435], [2.517, 8.506, 17.497], [1.363, 11.183, 17.516], [0.326, 13.902, 17.343], [-0.839, 16.357, 17.473], [5.181, 9.519, 17.419], [4.11, 12.189, 17.598], [2.982, 14.932, 17.442], [-4.267, 13.542, 19.578], [-5.383, 16.167, 19.578], [-0.47, 11.966, 19.578], [-1.586, 14.592, 19.578], [-2.703, 17.218, 19.578], [-6.947, 12.492, 19.578], [4.444, 7.765, 19.578], [3.327, 10.391, 19.578], [2.211, 13.017, 19.578], [1.094, 15.642, 19.578], [-3.15, 10.916, 19.578], [6.008, 11.441, 19.578], [4.891, 14.067, 19.578], [0.647, 9.341, 19.578], [-5.048, 11.704, 21.628], [-6.165, 14.329, 21.628], [-1.251, 10.128, 21.628], [-2.368, 12.754, 21.628], [-3.485, 15.38, 21.628], [-4.602, 18.005, 21.628], [3.662, 5.927, 21.628], [2.546, 8.553, 21.628], [1.429, 11.179, 21.628], [0.312, 13.804, 21.628], [-0.805, 16.43, 21.628], [5.226, 9.603, 21.628], [4.109, 12.229, 21.628], [2.992, 14.855, 21.628]]}, "work_of_adhesion_is_capped": "The calculated work to part is larger than the metal's own work of cohesion, so the work of adhesion is the latter. The work to part is the interface's, and a margin of under about 0.1 J/m² doesn't settle which would break first.", "notes_on_the_results": {"warnings": ["The first layer's atoms have moved sideways against one another by 0.7 Å in rms, so that layer has turned or rearranged under the rest of the film, and the results are for that structure. In PET-MAD this placing takes 2.78 J/m² to part, against a median of 2.78 for all 16.", "In every placing that PET-MAD tried, some atom left its layer, so this interface is not abrupt."]}, "run_times": ["search of a film's placings with PET-MAD (131 atoms): 160 s on 16 vCPUs (AMD EPYC).", "r²SCAN+rVV10 relaxation of a slab, 6 runs (56 to 131 atoms): 39 to 1,048 s each on 16 vCPUs (AMD EPYC, Intel Xeon)."]}